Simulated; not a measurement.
{"formula": "Ta3SeI4Br3", "space_group": "P3m1", "property": "electric field gradients and quadrupole couplings", "method": {"name": "r²SCAN+rVV10", "program": "dft", "known_error": "In our tests on 74 crystals, 83 quadrupole couplings of various elements lay typically 10% from the measured ones, and within 25% four times in five, though small ones can be far off."}, "notes": ["The gradients are for atoms at rest. Vzz is the tensor's principal value of largest size. A coupling is the size of eQVzz/h, for the isotope's tabulated quadrupole moment Q (Stone, IAEA, INDC(NDS)-0833, 2021). A site's number counts its element's sites in the structure's order.", "Spin–orbit coupling is left out, which can move the gradients at and beside Ta and I. In our tests it moved some heavy elements' by next to nothing, and Bi's in Bi₂Se₃ by over half."], "caution": "Some of these results are doubtful; see the notes after them.", "structure": {"cell": {"a": 7.434, "c": 6.634}, "sites": [["Ta", "3d", 0.1293, 0.8707, 0], ["Se", "1a", 0, 0, 0.2865], ["I", "1b", "1/3", "2/3", 0.7729], ["I", "3d", 0.5026, 0.4974, 0.2337], ["Br", "3d", 0.8353, 0.1647, 0.7469]], "relaxed_in": "r²SCAN+rVV10", "starting_structure": "a calculated one, made by putting other elements into a structure from the Materials Project or the Crystallography Open Database and relaxing it with the learned potential PET-OMat"}, "values": {"sites": {"Ta": {"Vzz_1e21_V_per_m2": -19.8, "asymmetry": 0.08, "isotope": "181Ta", "quadrupole_coupling_size_MHz": 1517, "highest_NQR_line_MHz": 325}, "Se": {"Vzz_1e21_V_per_m2": -1.25, "asymmetry": 0.0}, "I1": {"Vzz_1e21_V_per_m2": -15.2, "asymmetry": 0.0, "isotope": "127I", "quadrupole_coupling_size_MHz": 253, "highest_NQR_line_MHz": 76.0}, "I2": {"Vzz_1e21_V_per_m2": -30.6, "asymmetry": 0.89, "isotope": "127I", "quadrupole_coupling_size_MHz": 509, "highest_NQR_line_MHz": 137}, "Br": {"Vzz_1e21_V_per_m2": -14.5, "asymmetry": 0.58, "Vzz_axis": "at 89° to its shortest bond (to Ta)", "isotope": "79Br", "quadrupole_coupling_size_MHz": 108, "highest_NQR_line_MHz": 57.0}}}, "ground_state": {"method": "r²SCAN+rVV10", "program": "dft", "energy_above_hull_meV_per_atom": 0, "magnetic_order": "none"}, "notes_on_the_results": {"notes": ["By Löwdin's projections, Br's p orbital along the axis of Vzz holds 1.81 electrons, and the two across it 1.69 each on average. These counts move charge from anions to cations, so they compare only between sites with like neighbours, and to about 0.03 electron. In our tests an imbalance of under 0.2 electron followed the gradient poorly.", "Where the asymmetry is near 1, Vzz's sign and axis say little.", "The remaining notes are on the crystal's structure and ground state.", "At its size, the gap in r²SCAN+rVV10 is typically 20 to 40% too narrow, by our tests, and can be under half the real one."]}, "run_times": {"this_property": ["r²SCAN+rVV10 single point with electric field gradients (11 atoms, 150 k-points): 56 s on 4 vCPUs (Intel Xeon).", "r²SCAN+rVV10 single point (11 atoms, 150 k-points): 70 s on 4 vCPUs (Intel Xeon).", "Together these used 8.4 vCPU-minutes."]}}